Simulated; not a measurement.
{"formula": "Sc2Rh", "space_group": "Fd-3m", "property": "plasma frequency and Fermi velocity", "method": {"name": "r²SCAN", "program": "The DFT code and BoltzTraP2 26.3.1", "known_error": "In our tests on 28 metals, its plasma frequencies missed the measured ones by 13% in the median and were mostly too high, most of all in the magnets Fe and FeSn, at 1.7 and 2.6 times the measured."}, "notes": ["BoltzTraP2 interpolated the bands from 29 irreducible k-points. The sums over the Fermi surface are at 300 K, without spin–orbit coupling. The plasma frequency is Drude's, unscreened. All electrons are taken to have one mean free path λ, which isn't calculated. Correlations that make electrons heavier are left out."], "structure": {"origin_choice": 2, "cell": {"a": 12.278}, "sites": [["Sc", "16c", 0, 0, 0], ["Sc", "48f", 0.4389, 0.125, 0.125], ["Rh", "32e", 0.2153, 0.2153, 0.2153]], "relaxed_in": "r²SCAN", "starting_structure": "a calculated one from the Alexandria database"}, "values": {"plasma_frequency_eV": 1.47, "rms_fermi_velocity_1e5_m_per_s": 1.19, "resistivity_times_mean_free_path_1e-16_ohm_m2": 30.6}, "ground_state": {"method": "r²SCAN", "program": "dft", "energy_above_hull_meV_per_atom": 28, "magnetic_order": "none"}, "notes_on_the_results": {"notes": ["On their own k-mesh, these sums have 1.14 states per eV and atom at the Fermi level."]}, "run_times": {"this_property": ["r²SCAN single point with band energies, 3 runs (24 atoms, 5×5×5 k-mesh): from 14 s (bands at 16 k-points) to 95 s (bands at 320 k-points) on 16 vCPUs (Intel Xeon), summing to 2.2 min.", "BoltzTraP2, band interpolation and Boltzmann transport, 2 runs (24 atoms, 12 bands): 3 s (16 irreducible k-points) and 3 s (29 irreducible k-points) on 4 vCPUs (AMD EPYC).", "Together these used 35 vCPU-minutes."]}}